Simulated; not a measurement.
{"formula": "NiCu", "space_group": "Pmmn", "property": "relaxed structure and formation energy", "method": {"name": "r²SCAN", "program": "dft", "known_error": "On magnetic metals in our tests, it missed measured formation enthalpies by 0.08 eV per atom and volumes by 2% on average. Its competing phases and elements may have used one too. Put on one zero, their energies agreed within 0.13 meV per atom in nine of ten, but about one magnetic run in fifty ended in another state."}, "notes": ["A learned potential took the relaxation's first steps, and DFT finished it. No distortion of lower symmetry was looked for, except any that an order of spins or orbitals brings, so the crystal may be unstable against one.", "The hull is built from a list of measured and predicted phases of these elements, in the same method. Most of those were relaxed by a learned potential and then loosely by DFT, which in a few left the potential's cell as it was.", "In our tests the cohesive energies of 22 transition metals missed by 0.4 eV per atom on average, and a compound carries its elements' errors in proportion.", "The states at the Fermi level are averaged over about 0.1 eV.", "The formation energy is relative to ferromagnetic fcc Ni and fcc Cu.", "r²SCAN can give a metal moments that are too large, or that the real one lacks, and can choose the wrong order."], "caution": "Some of these results are doubtful; see the notes after them.", "values": {"formation_energy_eV_per_atom": 0.049, "energy_above_hull_meV_per_atom": 49, "cohesive_energy_eV_per_atom": 4.22, "band_gap_eV": 0.0, "states_at_fermi_level_per_eV_per_atom": 1.09, "unenhanced_sommerfeld_coefficient_mJ_per_K2_per_mol_of_atoms": 2.56, "density_g_per_cm3": 9.29, "volume_Å3_per_atom": 10.93, "magnetic_order": "antiferromagnetic", "kind_of_order_is_decided_in_this_method": false, "net_moment_μB_per_formula_unit": 0.0, "dimensions_of_bonding": 3, "is_polar": false, "nearest_neighbours_Å": {"Ni–Ni": 2.45, "Ni–Cu": 2.46}, "neighbours": {"Ni": "6 Ni (4 at 2.45 and 2 at 2.49 Å) and 6 Cu (1 at 2.46, 4 at 2.50 and 1 at 2.55 Å) [cuboctahedron]", "Cu": "6 Ni (1 at 2.46, 4 at 2.50 and 1 at 2.55 Å) and 6 Cu at 2.49 Å [cuboctahedron]"}, "lowest_mixture_of_other_formulas": [{"formula": "Cu", "share_of_atoms": 0.5}, {"formula": "Ni", "share_of_atoms": 0.5}], "energy_above_that_mixture_meV_per_atom": 49}, "structure": {"origin_choice": 2, "cell": {"a": 2.492, "b": 3.501, "c": 5.01}, "sites": [["Ni", "2a", 0.25, 0.25, 0.1173], ["Cu", "2a", 0.25, 0.25, 0.6258]], "relaxed_in": "r²SCAN", "before_relaxation": {"source": "a calculated one from the Alexandria database", "space_group": "Pmmn", "origin_choice": 2, "cell": {"a": 2.515, "b": 3.561, "c": 5.057}, "sites": [["Ni", "2a", 0.25, 0.25, 0.1181], ["Cu", "2a", 0.25, 0.25, 0.6265]]}}, "notes_on_the_results": {"notes": ["Another structure of this formula, one from the Materials Project in space group R-3m, lies 10 meV per atom below the crystal. That structure has a formation energy of 0.039 eV per atom and 10.9 Å³ per atom, and is listed with 2 atoms in its primitive cell. On its own mesh of k-points, that structure's gap is zero in r²SCAN.", "The magnetic order is undecided, since the lowest states are too close to rank with confidence."]}, "run_times": {"relaxation_and_ground_state": ["The learned potential PET-OMat, first guess at the structure, which DFT may not use (4 atoms): 8 s on 4 vCPUs (AMD EPYC).", "r²SCAN single point, 7 runs: from 7 s (4 atoms, 210 k-points, spin-polarised) to 16 s (8 atoms, 504 k-points, spin-polarised, light settings) on 4 vCPUs (AMD EPYC), summing to 77 s.", "r²SCAN single point, 5 runs (spin-polarised): from 9 s (8 atoms, 480 k-points, light settings) to 23 s (8 atoms, 2,400 k-points) on 16 vCPUs (AMD EPYC), summing to 78 s.", "r²SCAN relaxation, 4 runs (spin-polarised): from 10 s (4 atoms, 864 k-points, 7 steps) to 41 s (8 atoms, 2,400 k-points, 5 steps) on 16 vCPUs (AMD EPYC), summing to 1.8 min.", "r²SCAN single point, 2 runs (spin-polarised, light settings): 55 s (8 atoms, 504 k-points) and 2.4 min (4 atoms, 1,008 k-points) on 4 vCPUs (AMD EPYC).", "r²SCAN single point, 3 runs (8 atoms, spin-polarised, light settings): from 17 s (480 k-points) to 24 s (504 k-points) on 16 vCPUs (AMD EPYC), summing to 64 s.", "r²SCAN single point with band energies (8 atoms, 2,400 k-points, bands at 435 k-points, spin-polarised): 27 s on 16 vCPUs (AMD EPYC).", "Together these used 92 vCPU-minutes."]}}